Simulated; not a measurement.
{"material": "amorphous SiO₂/largely crystalline HfO₂ with an oxide layer of 75% Be and 25% Ga", "family": "dipole layers between amorphous silica and largely crystalline hafnia", "design": {"dopant": "Ga", "codopant": "Be", "share": 75}, "added_cations_1e14_per_cm2": {"Be": 5.44, "Ga": 1.81}, "method": "Learned potentials made this structure. NEP89 quenched the two films, and PET-MAD relaxed them, and then, with every mass set to 25 u, melted the middle of the stack at 5000 K, held it at 3200 K for 4.5 ps, cooled it to 1400 K in 9 ps and then to 100 K, and relaxed it. r²SCAN at 500 eV (PAW, Γ point, dipole correction) then relaxed it for up to 12 steps, towards 0.12 eV/Å. Atoms tagged 0 stayed where the potentials put them, and those tagged 2 moved as one body. The undoped stacks' and crystalline oxides' values were calculated beforehand in the DFT code, with the same PAW files. A threshold shift is the vacuum step of a blank, which is the same stack with a layer of HfO₂, less this stack's.", "check_against_measurements": "This method missed its check: for six elements, differences between mean shifts were 0.32 V off, where 0.25 was allowed and predicting no change gives 0.44. That supports a large change's direction, and not its size. The other quantities are unchecked. No measured shift was compared for Be. No measured shift was compared for Ga.", "limits": "There is no silicon channel, gate metal or fixed charge, and the layer was put at the interface by hand. The potentials have no explicit long-range electrostatics. PET-MAD's energies favour large dipoles more than r²SCAN's do, so it probably exaggerates differences between layers. The slab's free faces can set its gap. The melt's height is fixed by an assumed volume for each oxide, which the added thickness mostly repeats.", "note": "This is one small glass. Its step scatters from glass to glass by 0.6 to 1.2 V, depending on the layer, so only the mean of many is a prediction. A state's shares are as the DFT code divides it among the atoms, and another division would give other shares.", "zero_of_the_shifts": "The blank only adds HfO₂ to HfO₂, which should shift nothing, yet its vacuum step lies 0.26 ± 0.05 V from that of the stack with no layer, for an unknown cause. So the zero of these shifts is unsure by about that much, and those from the blank were mostly more negative than the measured ones.", "threshold_shift_of_all_cells_V": {"mean": 0.144, "standard_error": 0.078, "cells": 127, "mean_from_the_stack_with_no_layer": 0.412}, "r2SCAN": {"vacuum_step_hafnia_less_silica_eV": -1.228, "slab_gap_eV": 4.344, "highest_filled_state_shares": {"O": 0.95, "Si": 0.0, "Hf": 0.04, "Be": 0.01, "Ga": 0.01}, "lowest_empty_state_shares": {"O": 0.48, "Si": 0.01, "Hf": 0.45, "Be": 0.02, "Ga": 0.04}, "threshold_shift_V": -0.187, "largest_force_left_eV_per_angstrom": 0.103, "dopants": {"Be": {"effective_coordination_number": 3.3, "oxygen_bond_angstrom": 1.6, "share_of_its_oxygens_on_Si": 0.12, "share_of_its_oxygens_on_Hf": 0.88}, "Ga": {"effective_coordination_number": 4.61, "oxygen_bond_angstrom": 1.914, "share_of_its_oxygens_on_Si": 0.2, "share_of_its_oxygens_on_Hf": 0.8}}, "Si_O_Si_bridges": 44, "oxygens_on_one_Si": 8, "O_O_bonds": 0}, "structure_from_the_learned_potentials": {"cell_angstrom": [10.5, 10.5, 28.0], "elements": "O O O O O Si Si O Si Si Si O Si Si O O O Si O Si Si O O Si Si Si O O O O O Si O O O O O O O O Si O O O Si O O O O O O O O Si O O O Si Si O Si Si Si O Si O Si O O O O O Hf O O O Hf O Hf O O O O O O O Hf O O O Hf Hf O O O O Hf O O O O O O Hf Hf O Hf O Hf O O Hf O O Hf Hf O O Hf O Hf O Hf O Hf O Hf O O Hf O Hf O O Hf O O O O O O O Hf Hf Be Be O Be O Ga Be O Be O O O O O O Be Ga", "tags": "10101100000011110010110100110001001100111010000101011100101101001011011021122222121211221221222121211111111222211122211221121112221212122121121111111111111111111", "positions_angstrom": [[10.269, 7.722, 11.237], [6.463, 9.793, 5.352], [8.307, 6.412, 12.24], [7.145, 3.904, 5.733], [5.017, 3.106, 13.792], [9.442, 0.758, 9.159], [5.062, 9.721, 6.19], [4.737, 3.018, 6.276], [2.286, 0.317, 6.27], [1.471, 7.931, 7.539], [6.609, 5.971, 8.625], [3.157, 4.156, 8.006], [2.847, 5.295, 12.121], [9.781, 7.009, 12.602], [1.295, 8.111, 9.142], [9.432, 3.828, 16.69], [5.326, 6.929, 8.251], [5.747, 4.28, 6.468], [2.503, 6.834, 12.414], [3.699, 2.698, 7.466], [0.645, 8.815, 10.436], [2.299, 4.264, 13.297], [3.79, 0.089, 5.634], [5.384, 3.811, 12.346], [8.681, 3.822, 6.301], [6.807, 9.943, 8.619], [10.207, 10.073, 9.981], [4.352, 0.385, 10.73], [4.597, 8.189, 6.08], [6.177, 4.528, 8.019], [0.676, 4.201, 8.645], [4.047, 1.893, 10.209], [8.748, 3.639, 7.921], [8.982, 10.395, 5.413], [0.132, 5.751, 13.137], [6.778, 5.897, 10.205], [1.889, 9.407, 6.981], [8.011, 6.479, 7.905], [9.815, 2.18, 9.843], [7.801, 0.615, 9.201], [2.16, 3.993, 9.344], [4.516, 2.015, 8.685], [8.565, 0.181, 13.819], [9.978, 0.842, 7.629], [9.97, 1.032, 6.013], [5.452, 10.163, 7.729], [8.366, 7.775, 5.59], [2.514, 2.527, 10.08], [2.732, 6.909, 7.286], [1.826, 9.239, 11.488], [0.962, 0.732, 5.406], [3.042, 8.901, 13.864], [4.936, 2.818, 11.17], [2.936, 8.382, 12.337], [9.45, 2.54, 5.654], [2.49, 1.681, 7.143], [6.955, 4.164, 12.154], [7.912, 9.303, 5.931], [5.366, 9.653, 11.129], [6.237, 9.124, 9.87], [9.066, 6.73, 6.645], [7.808, 5.236, 11.259], [4.341, 6.862, 6.941], [4.889, 5.607, 6.036], [7.013, 9.954, 13.74], [9.337, 5.275, 5.963], [9.702, 3.679, 9.222], [6.523, 9.991, 12.196], [0.046, 7.358, 6.975], [2.345, 5.021, 10.587], [9.044, 4.579, 10.412], [7.828, 9.237, 7.565], [9.528, 9.49, 21.108], [1.306, 0.53, 17.516], [1.628, 2.811, 18.649], [0.141, 0.741, 20.828], [6.86, 7.74, 22.199], [5.708, 2.49, 22.638], [4.269, 2.488, 21.118], [2.9, 9.482, 22.581], [7.01, 7.049, 16.69], [0.456, 5.991, 22.644], [9.293, 2.528, 19.0], [5.709, 5.994, 22.638], [2.422, 1.249, 14.265], [6.866, 9.368, 18.483], [6.861, 4.241, 22.204], [2.899, 5.985, 22.592], [6.419, 5.491, 18.693], [0.142, 4.239, 20.832], [9.526, 2.491, 21.111], [5.139, 4.235, 17.809], [2.863, 0.739, 20.633], [5.389, 4.238, 20.822], [2.9, 2.481, 22.597], [9.234, 8.054, 16.619], [9.527, 5.991, 21.107], [4.063, 2.733, 18.966], [0.457, 2.488, 22.648], [8.739, 5.457, 14.993], [3.767, 0.286, 16.651], [4.508, 8.107, 16.724], [6.272, 0.801, 17.057], [3.079, 3.06, 14.718], [10.411, 9.529, 17.192], [4.1, 9.871, 18.992], [0.131, 2.339, 17.454], [5.39, 7.737, 20.813], [4.272, 5.987, 21.118], [2.866, 7.726, 20.632], [8.148, 2.494, 22.576], [8.036, 7.664, 18.385], [6.749, 2.702, 18.748], [9.14, 5.993, 18.918], [1.609, 7.736, 22.217], [1.607, 4.236, 22.224], [8.116, 4.24, 20.619], [9.498, 9.24, 18.931], [6.072, 2.104, 15.501], [8.116, 0.745, 20.619], [6.857, 0.741, 22.202], [1.274, 2.867, 15.748], [3.027, 1.011, 18.476], [8.148, 9.491, 22.569], [2.878, 6.581, 16.852], [10.225, 2.477, 13.932], [7.674, 0.912, 18.523], [2.864, 4.228, 20.64], [0.458, 9.488, 22.645], [4.273, 9.487, 21.11], [1.6, 5.562, 15.774], [1.609, 0.736, 22.22], [4.615, 5.703, 16.274], [0.144, 7.741, 20.823], [8.075, 4.264, 18.462], [5.709, 9.49, 22.631], [8.148, 5.994, 22.571], [1.71, 8.446, 16.675], [8.119, 7.738, 20.616], [7.083, 8.494, 14.392], [3.229, 5.23, 18.345], [5.387, 0.74, 20.816], [0.13, 4.586, 14.744], [2.488, 9.921, 15.403], [8.853, 1.804, 14.054], [2.671, 3.888, 19.095], [6.822, 3.951, 16.584], [8.092, 4.071, 15.636], [4.388, 8.482, 11.64], [5.229, 9.667, 17.502], [0.827, 1.561, 14.561], [7.822, 2.704, 14.732], [5.519, 6.964, 16.443], [9.666, 8.137, 13.803], [0.408, 10.359, 15.008], [4.47, 5.143, 12.216], [9.222, 0.756, 17.129], [5.98, 0.448, 14.464], [4.318, 2.958, 16.285], [9.768, 9.677, 14.115], [8.218, 7.276, 15.215]]}, "structure_after_r2SCAN": {"cell_angstrom": [10.5, 10.5, 28.0], "elements": "O O O O O Si Si O Si Si Si O Si Si O O O Si O Si Si O O Si Si Si O O O O O Si O O O O O O O O Si O O O Si O O O O O O O O Si O O O Si Si O Si Si Si O Si O Si O O O O O Hf O O O Hf O Hf O O O O O O O Hf O O O Hf Hf O O O O Hf O O O O O O Hf Hf O Hf O Hf O O Hf O O Hf Hf O O Hf O Hf O Hf O Hf O Hf O O Hf O Hf O O Hf O O O O O O O Hf Hf Be Be O Be O Ga Be O Be O O O O O O Be Ga", "tags": "10101100000011110010110100110001001100111010000101011100101101001011011021122222121211221221222121211111111222211122211221121112221212122121121111111111111111111", "positions_angstrom": [[10.253, 7.864, 11.188], [6.463, 9.793, 5.352], [8.287, 6.576, 12.172], [7.145, 3.904, 5.733], [4.928, 3.345, 13.701], [9.421, 0.811, 9.149], [5.062, 9.721, 6.19], [4.737, 3.018, 6.276], [2.286, 0.317, 6.27], [1.471, 7.931, 7.539], [6.609, 5.971, 8.625], [3.157, 4.156, 8.006], [2.868, 5.476, 12.004], [9.717, 7.252, 12.574], [1.303, 8.149, 9.131], [9.334, 4.244, 16.572], [5.326, 6.929, 8.251], [5.747, 4.28, 6.468], [2.526, 7.002, 12.325], [3.699, 2.698, 7.466], [0.665, 8.914, 10.394], [2.299, 4.489, 13.189], [3.79, 0.089, 5.634], [5.378, 3.965, 12.247], [8.681, 3.822, 6.301], [6.807, 9.943, 8.619], [10.222, 10.158, 9.954], [4.28, 0.471, 10.728], [4.597, 8.189, 6.08], [6.177, 4.528, 8.019], [0.676, 4.201, 8.645], [4.047, 1.979, 10.209], [8.748, 3.639, 7.921], [8.982, 10.395, 5.413], [0.104, 6.039, 13.142], [6.773, 5.948, 10.195], [1.889, 9.407, 6.981], [8.011, 6.479, 7.905], [9.78, 2.228, 9.85], [7.786, 0.643, 9.171], [2.161, 4.055, 9.332], [4.516, 2.015, 8.685], [8.496, 0.527, 13.753], [9.978, 0.842, 7.629], [9.97, 1.032, 6.013], [5.452, 10.163, 7.729], [8.366, 7.775, 5.59], [2.53, 2.631, 10.117], [2.732, 6.909, 7.286], [1.854, 9.379, 11.41], [0.962, 0.732, 5.406], [2.886, 9.082, 13.852], [5.0, 2.905, 11.109], [2.928, 8.554, 12.326], [9.45, 2.54, 5.654], [2.49, 1.681, 7.143], [6.966, 4.289, 12.146], [7.912, 9.303, 5.931], [5.357, 9.809, 11.134], [6.208, 9.188, 9.901], [9.066, 6.73, 6.645], [7.832, 5.345, 11.246], [4.341, 6.862, 6.941], [4.889, 5.607, 6.036], [6.953, 10.324, 13.659], [9.337, 5.275, 5.963], [9.696, 3.722, 9.226], [6.51, 10.351, 12.105], [0.046, 7.358, 6.975], [2.329, 5.165, 10.495], [9.058, 4.661, 10.402], [7.828, 9.237, 7.565], [9.311, 9.962, 20.996], [1.114, 0.922, 17.514], [1.456, 3.276, 18.534], [-0.076, 1.212, 20.716], [6.642, 8.211, 22.087], [5.491, 2.962, 22.526], [4.052, 2.96, 21.006], [2.683, 9.953, 22.468], [6.819, 7.484, 16.576], [0.239, 6.462, 22.532], [9.1, 2.979, 18.883], [5.492, 6.465, 22.526], [2.287, 1.512, 14.156], [6.664, 9.811, 18.388], [6.643, 4.712, 22.092], [2.682, 6.456, 22.48], [6.256, 5.943, 18.575], [-0.076, 4.71, 20.719], [9.308, 2.962, 20.998], [4.992, 4.665, 17.693], [2.646, 1.21, 20.521], [5.171, 4.71, 20.71], [2.682, 2.952, 22.485], [9.047, 8.49, 16.516], [9.31, 6.462, 20.995], [3.872, 3.203, 18.862], [0.239, 2.959, 22.536], [8.61, 5.848, 14.907], [3.566, 0.728, 16.541], [4.322, 8.581, 16.564], [6.08, 1.24, 16.983], [2.971, 3.302, 14.626], [10.24, 9.934, 17.114], [3.908, 10.321, 18.884], [-0.025, 2.73, 17.372], [5.173, 8.208, 20.7], [4.054, 6.458, 21.005], [2.649, 8.198, 20.52], [7.93, 2.966, 22.464], [7.824, 8.113, 18.277], [6.564, 3.164, 18.621], [8.956, 6.457, 18.8], [1.391, 8.207, 22.105], [1.389, 4.707, 22.112], [7.899, 4.712, 20.507], [9.286, 9.688, 18.832], [5.994, 2.51, 15.396], [7.899, 1.216, 20.507], [6.64, 1.212, 22.089], [1.174, 3.174, 15.67], [2.851, 1.466, 18.37], [7.93, 9.962, 22.456], [2.713, 6.976, 16.756], [10.144, 2.792, 13.844], [7.499, 1.36, 18.416], [2.646, 4.7, 20.528], [0.24, 9.96, 22.533], [4.056, 9.958, 20.998], [1.465, 5.898, 15.717], [1.391, 1.208, 22.107], [4.458, 6.146, 16.166], [-0.073, 8.212, 20.711], [7.915, 4.726, 18.346], [5.491, 9.962, 22.519], [7.931, 6.466, 22.459], [1.526, 8.824, 16.631], [7.901, 8.21, 20.504], [6.98, 8.844, 14.257], [3.093, 5.679, 18.265], [5.169, 1.212, 20.704], [0.007, 4.892, 14.734], [2.362, 10.213, 15.326], [8.77, 2.148, 13.979], [2.519, 4.332, 18.989], [6.708, 4.392, 16.465], [7.975, 4.478, 15.533], [4.441, 8.658, 11.774], [5.04, 10.112, 17.405], [0.716, 1.85, 14.468], [7.763, 3.082, 14.665], [5.332, 7.428, 16.294], [9.566, 8.451, 13.696], [0.289, 10.688, 14.947], [4.487, 5.296, 12.031], [9.041, 1.175, 17.029], [5.933, 0.817, 14.397], [4.224, 3.368, 16.179], [9.674, 9.991, 14.029], [8.068, 7.643, 15.13]]}, "run_times": ["melt and quench of 2 cells with the learned potential PET-MAD, 64 runs (161 atoms): 1,880 to 5,848 s each on 4 vCPUs (AMD EPYC, Intel Xeon).", "r²SCAN relaxation, 127 runs (161 atoms): 128 to 845 s each on 16 vCPUs (AMD EPYC, Intel Xeon).", "HSE06 single point, 4 runs (161 atoms): 317 to 617 s each on 16 vCPUs (AMD EPYC)."]}